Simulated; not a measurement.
{"series": "on several surfaces: first HBr dissociates at a bond to H; and in this step the two parts join again and leave", "what_changes": "the surface", "about": "These values are gathered from the members' own records, and the series may have further members that aren't given here. A pair of members is compared in the methods that have both. The methods disagree on it if two put it in opposite orders, each by more than any stated margin, and it's otherwise too close to tell if one is within that margin. Signs are counted likewise. A percentage is null where the mean size is within the margin. Agreement between methods doesn't show that they're right.", "quantities": [{"quantity": "the barrier from the lowest earlier minimum on the surface to the saddle, in eV", "methods_and_checks": [{"for": ["bare Al(111)", "bare Cu(111)", "bare Ir(111)", "bare Mo(110)", "bare Pt(111)", "bare Ru(0001)", "bare Ta(110)", "bare W(110)"], "about": "Plane-wave PAW DFT on slabs in the DFT code, with no zero-point terms. A learned potential proposed the structures, r²SCAN+rVV10 converged them, and any other method is a single point on those. Too few measurements were found to check this sort of step. Against the barrier to H₂'s desorption from Cu(111), derived from experiments, r²SCAN+rVV10 was 0.10 eV too high (11% of its size). On the same structures the error was 0.01 eV (1%) in rev-vdW-DF2, 0.01 eV (1%) in RPBE. RPBE has no dispersion term, so can put a state that dispersion binds, as it does a large adsorbed molecule, far too high. The methods' agreement is therefore also counted without it."}, {"for": ["bare Co(0001)", "bare Rh(111)"], "about": "Plane-wave PAW DFT on slabs in the DFT code, with no zero-point terms. A learned potential proposed the structures, r²SCAN+rVV10 converged them, and any other method is a single point on those. Too few measurements were found to check this sort of step. Against the barrier to H₂'s desorption from Cu(111), derived from experiments, r²SCAN+rVV10 was 0.10 eV too high (11% of its size). On the same structures the error was 0.01 eV (1%) in rev-vdW-DF2, 0.01 eV (1%) in RPBE. The methods' agreement is therefore also counted without them."}], "members": [{"member": "bare Al(111)", "r²SCAN+rVV10": 1.14, "rev-vdW-DF2": 1.1, "RPBE": 1.02}, {"member": "bare Co(0001)", "note": "Its own record lists a doubt.", "r²SCAN+rVV10": 2.21, "rev-vdW-DF2": 1.95, "RPBE": 1.74}, {"member": "bare Cu(111)", "note": "The path rises with no saddle."}, {"member": "bare Ir(111)", "r²SCAN+rVV10": 1.57, "rev-vdW-DF2": 1.37, "RPBE": 1.21}, {"member": "bare Mo(110)", "note": "The path rises with no saddle."}, {"member": "bare Pt(111)", "note": "Only a part of the step has a saddle."}, {"member": "bare Rh(111)", "note": "Only a part of the step has a saddle."}, {"member": "bare Ru(0001)", "r²SCAN+rVV10": 2.43, "rev-vdW-DF2": 2.23, "RPBE": 2.05}, {"member": "bare Ta(110)", "note": "The path rises with no saddle."}, {"member": "bare W(110)", "note": "The path rises with no saddle."}], "agreement": {"margin": 0.03, "rev-vdW-DF2 against r²SCAN+rVV10": {"on_each_member's_sign": {"agree": 4, "disagree": 0}, "on_each_pair's_order": {"agree": 6, "disagree": 0}, "mean_difference": -0.175, "mean_absolute_difference_as_percent_of_the_mean_size": 9.5, "mean_absolute_difference_in_changes_between_members_as_percent_of_their_mean_size": 14.6}, "RPBE against r²SCAN+rVV10": {"on_each_member's_sign": {"agree": 4, "disagree": 0}, "on_each_pair's_order": {"agree": 6, "disagree": 0}, "mean_difference": -0.333, "mean_absolute_difference_as_percent_of_the_mean_size": 18.1, "mean_absolute_difference_in_changes_between_members_as_percent_of_their_mean_size": 23.7}}}, {"quantity": "the largest rise on the whole way from the reactants to the products, any desorption included, in eV", "methods_and_checks": [{"for": ["bare Al(111)", "bare Cu(111)", "bare Ir(111)", "bare Mo(110)", "bare Pt(111)", "bare Ru(0001)", "bare Ta(110)", "bare W(110)"], "about": "Plane-wave PAW DFT on slabs in the DFT code, with no zero-point terms. A learned potential proposed the structures, r²SCAN+rVV10 converged them, and any other method is a single point on those. Too few measurements were found to check this sort of step. Against the barrier to H₂'s desorption from Cu(111), derived from experiments, r²SCAN+rVV10 was 0.10 eV too high (11% of its size). On the same structures the error was 0.01 eV (1%) in rev-vdW-DF2, 0.01 eV (1%) in RPBE. RPBE has no dispersion term, so can put a state that dispersion binds, as it does a large adsorbed molecule, far too high. The methods' agreement is therefore also counted without it."}, {"for": ["bare Co(0001)", "bare Rh(111)"], "about": "Plane-wave PAW DFT on slabs in the DFT code, with no zero-point terms. A learned potential proposed the structures, r²SCAN+rVV10 converged them, and any other method is a single point on those. Too few measurements were found to check this sort of step. Against the barrier to H₂'s desorption from Cu(111), derived from experiments, r²SCAN+rVV10 was 0.10 eV too high (11% of its size). On the same structures the error was 0.01 eV (1%) in rev-vdW-DF2, 0.01 eV (1%) in RPBE. The methods' agreement is therefore also counted without them."}], "members": [{"member": "bare Al(111)", "r²SCAN+rVV10": 1.25, "rev-vdW-DF2": 1.24, "RPBE": 1.02}, {"member": "bare Co(0001)", "note": "Its own record lists a doubt.", "r²SCAN+rVV10": 2.57, "rev-vdW-DF2": 2.25, "RPBE": 1.74}, {"member": "bare Cu(111)", "note": "No saddle was found.", "r²SCAN+rVV10": 1.99, "rev-vdW-DF2": 1.55, "RPBE": 0.93}, {"member": "bare Ir(111)", "r²SCAN+rVV10": 2.02, "rev-vdW-DF2": 1.71, "RPBE": 1.21}, {"member": "bare Mo(110)", "note": "No saddle was found.", "r²SCAN+rVV10": 3.35, "rev-vdW-DF2": 3.06, "RPBE": 2.42}, {"member": "bare Pt(111)", "note": "Its own record lists a doubt.", "r²SCAN+rVV10": 1.81, "rev-vdW-DF2": 1.43, "RPBE": 0.68}, {"member": "bare Rh(111)", "note": "Its own record lists a doubt.", "r²SCAN+rVV10": 2.54, "rev-vdW-DF2": 2.22, "RPBE": 1.46}, {"member": "bare Ru(0001)", "r²SCAN+rVV10": 3.0, "rev-vdW-DF2": 2.69, "RPBE": 2.05}, {"member": "bare Ta(110)", "note": "No saddle was found. Its own record lists a doubt.", "r²SCAN+rVV10": 4.16, "rev-vdW-DF2": 3.62, "RPBE": 3.04}, {"member": "bare W(110)", "note": "No saddle was found.", "r²SCAN+rVV10": 3.29, "rev-vdW-DF2": 2.91, "RPBE": 2.28}], "agreement": {"margin": 0.03, "rev-vdW-DF2 against r²SCAN+rVV10": {"on_each_member's_sign": {"agree": 10, "disagree": 0}, "on_each_pair's_order": {"agree": 43, "disagree": 0, "too_close_to_tell": 2}, "mean_difference": -0.33, "mean_absolute_difference_as_percent_of_the_mean_size": 12.7, "mean_absolute_difference_in_changes_between_members_as_percent_of_their_mean_size": 13.7}, "RPBE against r²SCAN+rVV10": {"on_each_member's_sign": {"agree": 10, "disagree": 0}, "on_each_pair's_order": {"agree": 41, "disagree": 2, "too_close_to_tell": 2}, "mean_difference": -0.915, "mean_absolute_difference_as_percent_of_the_mean_size": 35.2, "mean_absolute_difference_in_changes_between_members_as_percent_of_their_mean_size": 25.8}}}, {"quantity": "the reaction energy, in eV", "methods_and_checks": [{"for": ["bare Al(111)", "bare Cu(111)", "bare Ir(111)", "bare Mo(110)", "bare Pt(111)", "bare Ru(0001)", "bare Ta(110)", "bare W(110)"], "about": "Plane-wave PAW DFT on slabs in the DFT code, with no zero-point terms. A learned potential proposed the structures, r²SCAN+rVV10 converged them, and any other method is a single point on those. Too few measurements were found to check this sort of step. Against the barrier to H₂'s desorption from Cu(111), derived from experiments, r²SCAN+rVV10 was 0.10 eV too high (11% of its size). On the same structures the error was 0.01 eV (1%) in rev-vdW-DF2, 0.01 eV (1%) in RPBE. RPBE has no dispersion term, so can put a state that dispersion binds, as it does a large adsorbed molecule, far too high. The methods' agreement is therefore also counted without it."}, {"for": ["bare Co(0001)", "bare Rh(111)"], "about": "Plane-wave PAW DFT on slabs in the DFT code, with no zero-point terms. A learned potential proposed the structures, r²SCAN+rVV10 converged them, and any other method is a single point on those. Too few measurements were found to check this sort of step. Against the barrier to H₂'s desorption from Cu(111), derived from experiments, r²SCAN+rVV10 was 0.10 eV too high (11% of its size). On the same structures the error was 0.01 eV (1%) in rev-vdW-DF2, 0.01 eV (1%) in RPBE. The methods' agreement is therefore also counted without them."}], "members": [{"member": "bare Al(111)", "r²SCAN+rVV10": 1.22, "rev-vdW-DF2": 1.24, "RPBE": 0.8}, {"member": "bare Co(0001)", "note": "Its own record lists a doubt.", "r²SCAN+rVV10": 2.57, "rev-vdW-DF2": 2.25, "RPBE": 1.57}, {"member": "bare Cu(111)", "r²SCAN+rVV10": 1.99, "rev-vdW-DF2": 1.55, "RPBE": 0.93}, {"member": "bare Ir(111)", "r²SCAN+rVV10": 2.02, "rev-vdW-DF2": 1.71, "RPBE": 0.98}, {"member": "bare Mo(110)", "r²SCAN+rVV10": 3.35, "rev-vdW-DF2": 3.06, "RPBE": 2.42}, {"member": "bare Pt(111)", "note": "Its own record lists a doubt.", "r²SCAN+rVV10": 1.81, "rev-vdW-DF2": 1.43, "RPBE": 0.68}, {"member": "bare Rh(111)", "note": "Its own record lists a doubt.", "r²SCAN+rVV10": 2.54, "rev-vdW-DF2": 2.22, "RPBE": 1.46}, {"member": "bare Ru(0001)", "r²SCAN+rVV10": 3.0, "rev-vdW-DF2": 2.69, "RPBE": 1.97}, {"member": "bare Ta(110)", "note": "Its own record lists a doubt.", "r²SCAN+rVV10": 4.16, "rev-vdW-DF2": 3.62, "RPBE": 3.04}, {"member": "bare W(110)", "r²SCAN+rVV10": 3.29, "rev-vdW-DF2": 2.91, "RPBE": 2.28}], "agreement": {"margin": 0.03, "rev-vdW-DF2 against r²SCAN+rVV10": {"on_each_member's_sign": {"agree": 10, "disagree": 0}, "on_each_pair's_order": {"agree": 43, "disagree": 0, "too_close_to_tell": 2}, "mean_difference": -0.327, "mean_absolute_difference_as_percent_of_the_mean_size": 12.8, "mean_absolute_difference_in_changes_between_members_as_percent_of_their_mean_size": 14.2}, "RPBE against r²SCAN+rVV10": {"on_each_member's_sign": {"agree": 10, "disagree": 0}, "on_each_pair's_order": {"agree": 42, "disagree": 1, "too_close_to_tell": 2}, "mean_difference": -0.982, "mean_absolute_difference_as_percent_of_the_mean_size": 37.8, "mean_absolute_difference_in_changes_between_members_as_percent_of_their_mean_size": 17.7}}}]}